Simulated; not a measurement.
{"property": "adsorption energy beyond DFT", "adsorbate": "SiH4", "adsorbate_name": "silane", "adsorbate_formula": "H4Si", "surface": "graphite(0001)", "series": ["Adsorption of the hydrides of Si, P, S and Cl on graphite(0001), changing the element", "Adsorption of the chlorosilanes on graphite(0001), changing the number of Cl", "Adsorption of SiH4 on layered materials, changing the material"], "definition": "The energy of the slab with one adsorbate, less those of the relaxed clean slab and the free adsorbate, so that a negative one means binding. It has no zero-point, thermal or spin–orbit term.", "slab": "The slab was cut from the bulk crystal, with 3 sheets. The lowest 2 are held. Its cell has 150 C, and one adsorbate on one side, which is 0.77 per nm².", "structures": "A value beyond DFT is from single points on r²SCAN+rVV10's lattice and structures, and not at its own minimum. The structure with the adsorbate is the lowest found in which it stays whole, from poses that learned potentials proposed. No atom of it is within bonding distance of the surface, and it has no ordinary hydrogen bond.", "methods": {"RPA": "Exact exchange and the RPA's correlation on PBEsol's orbitals, with PAW, cutoffs of 570 eV for the orbitals and 200 eV for the response, and the DFT code's own corrections for that cutoff and for the mesh. It takes the whole slab, without spin, in a cell 24 Å high, with a shifted 2×2 mesh, and the free adsorbate in a box. The slab has Fermi–Dirac smearing of 0.1 eV.", "the functionals": "Plane-wave PAW DFT, with a dipole correction and Gaussian smearing of 0.2 eV, extrapolated to none. r²SCAN+rVV10 relaxed the slabs at a cutoff of 570 eV with a shifted 3×3 mesh. rev-vdW-DF2 and RPBE-D3 are self-consistent single points on those structures, at 510 eV. D3 is the dftd3 library's, with zero damping for RPBE. The free adsorbate is in a box, at Γ with 0.01 eV of smearing. The DFT code's cutoffs are the middle of a smooth edge, and its single points have its search for lower electronic states. The slab's runs have no spin."}, "known_errors": {"beyond DFT": "This sort of face and adsorbate is unchecked against measurements. Against 7 measured energies of small molecules on graphite, RPA erred by 0.07 eV (24%) on average, nearly all by binding too weakly, which met our marks; r²SCAN+rVV10 erred by 0.01 eV (4%) in the same cases. In tests of convergence alone, a finer mesh or a higher response cutoff moved the RPA by 0.01 eV (1%) on average.", "the functionals": "Against 9 measured energies of hydrocarbons, N₂ and CO on graphite or graphene, r²SCAN+rVV10 passed our check. It missed them by 0.01 eV on average (3% of their mean), and changes between like cases by 0.02 eV (7%). The other methods' errors in the energies were 6% in rev-vdW-DF2 and 6% in RPBE-D3. None of those adsorbates had Si, so this case counts as unchecked. In 76 adsorptions of molecules on silicon and, less often, its oxide and nitride, mostly weak ones, the mean differences from our values corrected to CCSD(T) were 8% (0.05 eV) for r²SCAN+rVV10, 10% for rev-vdW-DF2, 12% for ωB97M-V, 15% for RPBE-D3 and 17% for HSE06-D3. In 70 random cases, two searches that were at least as thorough as this one differed by over 0.05 eV in five (by up to 1.2 eV, or about 50%), and in a sixth only one of them found a minimum with the molecule whole. So a lower structure is missed in a few per cent or more. In 25 cases, 1.3 to 2 times the area moved the energy by 0.02 eV on average (1%), and 0.19 at most. In 27 cases on nine crystalline faces, a slab half as thick again moved it by 0.01 eV on average (1%) and 0.08 at most, but on rutile TiO₂(110) the thickness moved it by up to 0.3 eV (12%)."}, "adsorption_energy_eV": {"RPA": -0.19, "r²SCAN+rVV10": -0.23, "rev-vdW-DF2": -0.23, "RPBE-D3": -0.22}, "agreement": "All the methods agree on the sign.", "structure": {"about": "In Å, from the slab's nearest atom, with z along the outward normal.", "cell_ang": [[12.274, 0.0, 0.0], [-6.137, 10.629, 0.0], [0.0, 0.0, 24.0]], "adsorbate": ["Si -1.21 -2.11 3.42", "H -1.18 -0.72 2.91", "H -1.21 -2.10 4.90", "H 0.00 -2.84 2.94", "H -2.43 -2.80 2.93"], "nearest_atoms_of_the_slab": ["C 0.00 0.00 0.00", "C 0.00 -1.42 -0.01", "C -1.23 0.71 0.00", "C -1.23 -2.13 -0.01", "C -2.45 -1.42 -0.01", "C -3.68 -2.13 0.00", "C -1.23 -3.54 -0.01", "C -2.45 0.00 0.00", "C 0.00 -4.25 0.00", "C 1.23 -3.54 0.00", "C 1.23 -2.13 0.00", "C -3.68 -3.54 0.00", "C -2.45 -4.25 0.00"]}, "run_times": ["the RPA on PBEsol's orbitals, in the DFT code, 2 runs (150 to 155 atoms): 290 to 295 s each on one H200.", "the RPA on PBEsol's orbitals, for the free adsorbate, in the DFT code (5 atoms): 13 s on one H200."]}